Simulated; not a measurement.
{"formula": "InNbO4", "space_group": "P2/c", "property": "formation and cohesive energy", "units": {"formation energy": "eV per atom", "cohesive energy": "eV per atom"}, "notes": ["The measured volume is a single paper's, mostly at room temperature, and other papers' can differ from it by 1 or 2%.", "These energies are for 0 K, without zero-point motion, and without spin–orbit coupling unless their method names it.", "The starting structure is a measured one from the Crystallography Open Database, with 12 atoms in the primitive cell.", "A method without structure_from relaxed the crystal itself. Its time sums all of its runs on this crystal, with any search of magnetic orders. A method with structure_from starts from that ground state, whose runs its time leaves out, and so does one with relaxed_again_from, which then relaxes the crystal by its own method. Runs on elements and free atoms, which many crystals share, are mostly left out too. Machines differ, so like runs' times can differ severalfold. K-points are counted before symmetry."], "calculated": {"the local density approximation": [{"method": "LDA", "program": "our DFT code", "notes": ["Its PAW files were made for PBE, and in tests two programs' LDA formation energies typically differed by 0.01 eV per atom, and by 0.02 in oxides."], "values": {"formation energy": -2.566}, "vCPU_hours": 0.044, "longest_run": "Our DFT code, LDA single point with band energies (12 atoms, 72 k-points, bands at 149 k-points): 9 s on 4 vCPUs (AMD EPYC)"}], "GGAs": [{"method": "BLYP", "program": "our DFT code", "values": {"formation energy": -2.318}, "vCPU_hours": 0.048, "longest_run": "Our DFT code, BLYP relaxation (12 atoms, 72 k-points, 8 steps): 9 s on 4 vCPUs (AMD EPYC)"}, {"method": "PBE", "program": "our DFT code", "values": {"formation energy": -2.224}, "vCPU_hours": 0.048, "longest_run": "Our DFT code, PBE relaxation (12 atoms, 72 k-points, 8 steps): 9 s on 4 vCPUs (AMD EPYC)"}, {"method": "PBEsol", "program": "our DFT code", "values": {"formation energy": -2.303}, "vCPU_hours": 0.047, "longest_run": "Our DFT code, PBEsol single point (12 atoms, 256 k-points): 9 s on 4 vCPUs (AMD EPYC)"}, {"method": "revPBE", "program": "our DFT code", "values": {"formation energy": -2.071}, "vCPU_hours": 0.046, "longest_run": "Our DFT code, revPBE single point (12 atoms, 256 k-points): 9 s on 4 vCPUs (AMD EPYC)"}, {"method": "RPBE", "program": "our DFT code", "values": {"formation energy": -2.062}, "vCPU_hours": 0.047, "longest_run": "Our DFT code, RPBE relaxation (12 atoms, 72 k-points, 8 steps): 9 s on 4 vCPUs (AMD EPYC)"}], "GGAs with dispersion forces": [{"method": "BEEF-vdW", "program": "VASP 6.6.1", "values": {"formation energy": -2.238}}, {"method": "optB86b-vdW", "program": "VASP 6.6.1", "values": {"formation energy": -2.407}}, {"method": "optB88-vdW", "program": "VASP 6.6.1", "values": {"formation energy": -2.482}}, {"method": "PBE+D3", "program": "our DFT code", "values": {"formation energy": -2.262}, "vCPU_hours": 0.048, "longest_run": "Our DFT code, PBE+D3 single point (12 atoms, 256 k-points): 9 s on 4 vCPUs (AMD EPYC)"}, {"method": "rev-vdW-DF2", "program": "VASP 6.6.1", "values": {"formation energy": -2.392}}, {"method": "revPBE+D3", "program": "our DFT code", "values": {"formation energy": -2.153}, "vCPU_hours": 0.048, "longest_run": "Our DFT code, revPBE+D3 single point (12 atoms, 256 k-points): 9 s on 4 vCPUs (AMD EPYC)"}, {"method": "rVV10", "program": "VASP 6.6.1", "values": {"formation energy": -2.431}}, {"method": "vdW-DF-cx", "program": "VASP 6.6.1", "values": {"formation energy": -2.347}}, {"method": "vdW-DF2", "program": "VASP 6.6.1", "values": {"formation energy": -2.512}}, {"method": "vdW-DF3-opt2", "program": "VASP 6.6.1", "values": {"formation energy": -2.429}}], "meta-GGAs": [{"method": "LAK", "program": "VASP 6.6.1", "values": {"formation energy": -2.609}}, {"method": "MS2", "program": "VASP 6.6.1", "values": {"formation energy": -2.284}}, {"method": "revTPSS", "program": "VASP 6.6.1", "notes": ["In our tests this functional took one or more elements, which it isn't run on, to energies that seem too low by over 0.1 eV per atom. A compound could do the same."], "values": {"formation energy": -2.244}}, {"method": "r²SCAN", "program": "our DFT code", "values": {"formation energy": -2.51, "cohesive energy": 5.88}, "vCPU_hours": 0.069, "longest_run": "Our DFT code, r²SCAN single point (12 atoms, 72 k-points, spin-polarised): 11 s on 4 vCPUs (AMD EPYC 9R45)"}, {"method": "r²SCAN", "program": "VASP 6.6.1", "values": {"formation energy": -2.518, "cohesive energy": 5.85}}, {"method": "r²SCAN+D3", "program": "our DFT code", "values": {"formation energy": -2.53}, "vCPU_hours": 0.073, "longest_run": "Our DFT code, r²SCAN+D3 single point (12 atoms, 256 k-points): 10 s on 4 vCPUs (AMD EPYC)"}, {"method": "r²SCAN+D4", "program": "our DFT code", "values": {"formation energy": -2.56}, "vCPU_hours": 0.062, "longest_run": "Our DFT code, r²SCAN+D4 single point (12 atoms, 256 k-points): 9 s on 4 vCPUs (AMD EPYC)"}, {"method": "r²SCAN+rVV10", "program": "our DFT code", "values": {"formation energy": -2.564, "cohesive energy": 6.03}, "vCPU_hours": 0.068, "longest_run": "Our DFT code, r²SCAN+rVV10 single point (12 atoms, 72 k-points, spin-polarised): 11 s on 4 vCPUs (AMD EPYC)"}, {"method": "SCAN", "program": "VASP 6.6.1", "values": {"formation energy": -2.517}}], "hybrid functionals": [{"method": "B3LYP", "program": "our DFT code", "values": {"formation energy": -2.46}, "vCPU_hours": 0.21, "longest_run": "Our DFT code, B3LYP relaxation (12 atoms, 24 k-points, 7 steps): 18 s on 16 vCPUs (AMD EPYC)"}, {"method": "HSE06", "program": "our DFT code", "values": {"formation energy": -2.329}, "vCPU_hours": 0.19, "H100_GPU_hours": 0.00078, "longest_run": "Our DFT code, HSE06 relaxation (12 atoms, 24 k-points, 6 steps): 16 s on 16 vCPUs (AMD EPYC)"}, {"method": "HSE06+D3", "program": "our DFT code", "values": {"formation energy": -2.339}, "vCPU_hours": 0.28, "longest_run": "Our DFT code, HSE06+D3 relaxation (12 atoms, 24 k-points, 7 steps): 26 s on 16 vCPUs (Intel Xeon)"}, {"method": "HSEsol", "program": "our DFT code", "values": {"formation energy": -2.406}, "vCPU_hours": 0.46, "longest_run": "Our DFT code, HSEsol relaxation (12 atoms, 24 k-points, 4 steps): 55 s on 16 vCPUs (AMD EPYC)"}, {"method": "PBE0", "program": "our DFT code", "values": {"formation energy": -2.353}, "vCPU_hours": 0.24, "longest_run": "Our DFT code, PBE0 relaxation (12 atoms, 24 k-points, 7 steps): 23 s on 16 vCPUs (AMD EPYC)"}, {"method": "r²SCAN0", "program": "our DFT code", "values": {"formation energy": -2.547}, "vCPU_hours": 0.31, "longest_run": "Our DFT code, r²SCAN0 relaxation (12 atoms, 24 k-points, 7 steps): 36 s on 16 vCPUs (AMD EPYC)"}, {"method": "r²SCANh", "program": "our DFT code", "values": {"formation energy": -2.523}, "vCPU_hours": 0.24, "longest_run": "Our DFT code, r²SCANh relaxation (12 atoms, 24 k-points, 6 steps): 23 s on 16 vCPUs (Intel Xeon)"}]}, "without_a_value": [{"methods": ["AM05 in VASP"], "why": "It ran, and gave no value of this that we count. Its report says: Elemental O couldn't be calculated in AM05, so there is no formation energy."}, {"methods": ["OFR2 in VASP"], "why": "Our set-up doesn't run it."}], "notes_on_the_results": {"notes_on_several_methods": [{"methods": ["PBE+D3", "revPBE+D3", "rVV10", "r²SCAN+D3", "r²SCAN+D4", "HSE06+D3"], "note": "Its formation energy is from fcc In (space group Fm-3m, not its usual form), bcc Nb (space group Im-3m) and O₂ molecules."}]}}